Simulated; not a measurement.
{"property": "hyperfine couplings of a paramagnetic defect, as ESR and ENDOR would see them", "host": "wurtzite ZnO", "formula": "ZnO", "defect": "F on a site of O next to a vacancy of Zn", "symbol": "F_O–v_Zn", "charge": 0, "spin_S": "1/2", "method": "Every coupling is calculated by DFT, and not measured, in the plane-wave PAW program VASP 6.6.1 (a patched build), with the tensors as in Szász, Hornos, Marsman and Gali (Phys. Rev. B 88, 075202). Each is under its method's name: the screened hybrid HSE06; DD-PBE0, an unscreened hybrid with a share of 1/ε∞ = 0.229 of exact exchange (with ε∞ from r²SCAN in our DFT code); the meta-GGA r²SCAN; or the GGA PBEsol. With less exact exchange a trapped carrier tends to spread further. The cell has 140 sites, on r²SCAN's lattice from our DFT code, with the Γ point alone, a cutoff of 400 eV and the PAW files F, O and Zn_GW. The starting structure and the spin came from an earlier search over sites, shapes and spins, in r²SCAN and HSE06 in our DFT code. HSE06 relaxed it at that spin, aiming at forces under 0.05 eV/Å. Each method was then made self-consistent at that one structure and spin, from HSE06's orbitals. To show the one k-point's error, which is probably smaller in the hybrids, PBEsol was also run on a 2×2×2 Monkhorst–Pack mesh. The contact term includes VASP's perturbative term for the core's polarisation at F and O, which VASP finds with a GGA's potential in every method. It leaves out the frozen core's polarisation at Zn. The calculation is scalar-relativistic, with no spin–orbit coupling, and so has no g shift and no orbital term. It has no vibrations either. Nuclear spins, moments and abundances are from EasySpin's table, after Stone (IAEA INDC(NDS)-0658 and 0650). For Zn the quadrupole moment is from Stone's later table (INDC(NDS)-0833).", "lab_check": "For nuclei other than transition-metal guests' own, the method passed its check against 73 measured couplings of 45 centres: HSE06's median error in a coupling's size was 7%, with 65 within 30%. DD-PBE0's was 7%, r²SCAN's 10% and PBEsol's 19%. HSE06's median error in 16 measured quadrupole couplings' sizes was 8%, and 58 of 71 centres had the point group of their source's model. Signs weren't checked, and many of the measured values were read from abstracts or from others' tables. Another 8 measured centres have no finished calculation.", "known_error": "In tests in HSE06 on a few centres, the largest coupling of the atom with the most spin changed by up to 7% in a cell twice as large (5 centres, in SiC, AlN, Si₃N₄ and HfO₂), by up to 3% with a higher cutoff and finer grids (9 centres), and by under 1% when relaxed further (10). In the first two of those tests, weaker couplings changed by up to 11% and 6%. All of those were at the Γ point. For five more centres in smaller cells of InGaZnO₄, In₂O₃ and ZnO, three of them at a mean-value point, the higher cutoff and finer grids changed none by over 4%. In narrower gaps the spin reaches further, and the errors are larger: for Se⁺ in Si, in PBEsol, 512 sites on a mesh changed the nearest Si's coupling by about 20%, and a weaker one by over a factor of two. Each PAW file was tested on a few small radicals or free ions, against all-electron X2C in PySCF in the same functional, with the coupling's operator by our own code. Each isotope below has VASP's error in a for the worst test with s-like spin, and for the worst with pure p or d spin, whose a comes from polarisation alone, where there was such a test. Those errors are percentages of the all-electron HSE06 value, and a positive one lies on the side away from zero. With p or d spin, much of r²SCAN's and PBEsol's difference from HSE06 in a is this error in the core's treatment, so b and the atoms' spins compare the functionals more fairly. The field gradients weren't tested in that way. Quadrupole couplings of B, Zn, Ga, Ge and In may be somewhat off. Searching 61 defects again, with three times the random moves, found a lower state at 7 of their 183 stable charges (4%).", "definitions": "Couplings are for H = S·A·I, with the state's whole spin S, and include the sign of the isotope's magnetic moment. The isotropic part a is the contact term. The axial part b is half of the dipolar principal value of largest size, so an axial tensor has a + 2b along its axis and a − b across it. At g = 2, 28.0 MHz splits a line by 1 mT. Vzz is the electric field gradient's principal value of largest size, and η is |Vxx − Vyy|/|Vzz|. In the methods other than HSE06, b and Vzz are from the principal values whose axes lie nearest to HSE06's. An atom's spin is the net spin, in electrons, of all the space that is nearer to it than to any other atom, so a vacancy's is shared among its neighbours. The parts by angular momentum are those within its PAW sphere, which misses much of a diffuse orbital and can take in some of a neighbour's. Places are in Å from the defect's middle. They and the axes are in the Cartesian frame of the primitive cell below. A small v is a vacancy.", "structure_in_HSE06": {"in_words": "One F lies on a 4-fold site of O, with 3 Zn at 2.04 to 2.06 Å. A 4-fold site of Zn is empty, 2.22 Å from the F.", "atoms_as_element_x_y_z_spin": ["F -0.91 0.53 -0.36 0.00", "Zn -0.72 2.41 0.41 0.00", "Zn -2.43 -0.60 0.40 0.00", "Zn -0.71 0.39 -2.40 0.00", "O 0.92 -2.50 -0.32 0.02", "O 0.92 -0.51 2.49 0.02", "O 2.74 0.53 -0.35 0.85"]}, "spin_on_all_atoms_by_element": {"HSE06": {"F": 0.0, "O": 0.98, "Zn": 0.02}, "DD-PBE0": {"F": 0.0, "O": 0.98, "Zn": 0.02}, "r²SCAN": {"F": 0.0, "O": 0.91, "Zn": 0.09}, "PBEsol": {"F": 0.0, "O": 0.86, "Zn": 0.14}, "PBEsol on the mesh": {"F": 0.0, "O": 0.87, "Zn": 0.13}}, "isotopes": {"¹⁹F": {"I": "1/2", "γ/2π_MHz/T": 40.078, "natural_abundance_percent": 100.0, "tests_on_radicals": {"with s-like spin": {"all_electron_a_in_HSE06_MHz": 999, "VASP's_error_percent": {"HSE06": -1, "r²SCAN": 7, "PBEsol": 0}}, "with pure p spin": {"all_electron_a_in_HSE06_MHz": 153, "VASP's_error_percent": {"HSE06": 32, "r²SCAN": 205, "PBEsol": 59}}, "VASP's_error_in_b_in_HSE06_percent": 1}}, "¹⁷O": {"I": "5/2", "γ/2π_MHz/T": -5.774, "Q_barn": -0.0256, "natural_abundance_percent": 0.038, "tests_on_radicals": {"with s-like spin": {"all_electron_a_in_HSE06_MHz": -275, "VASP's_error_percent": {"HSE06": 3, "r²SCAN": 15, "PBEsol": 6}}, "with pure p spin": {"all_electron_a_in_HSE06_MHz": -58.8, "VASP's_error_percent": {"HSE06": 5, "r²SCAN": 69, "PBEsol": 19}}, "VASP's_error_in_b_in_HSE06_percent": 2}}, "⁶⁷Zn": {"I": "5/2", "γ/2π_MHz/T": 2.669, "Q_barn": 0.122, "natural_abundance_percent": 4.1, "tests_on_radicals": {"with s-like spin": {"all_electron_a_in_HSE06_MHz": 577, "VASP's_error_percent": {"HSE06": -2, "r²SCAN": -1, "PBEsol": 0}}, "VASP's_error_in_b_in_HSE06_percent": 3}}}, "about_the_shells": "No symmetry was imposed on the runs. The approximate point group has those of the crystal's operations that keep the nearby atoms within 0.07 Å (0.2 Å in a flexible network, if its bonds match), and the main spins and their couplings within 15%, in HSE06 or on a mesh if one was run. Spins and tensors are averaged over it, since the supercell and its k-point often have less symmetry than the defect. Where they split like nuclei by more than that, the group found is too low. A shell is the nuclei of one element that lie about as far from the defect's middle and whose principal values match within about 5% of the largest, by symmetry or by chance. Its values are their mean, and its place, neighbours and axis are those of one of them. Only the defect's own atoms, those with the most spin and the most strongly coupled are given, and none that lies nearly as close to the defect's image in the next cell. The values are for one frozen structure, whose spin can be gathered on fewer atoms than ESR finds. A real centre that hops or tunnels between like distortions shows their average, and one on another of the host's sites may differ.", "approximate_point_group": "C1", "shells": [{"nucleus": "¹⁹F", "count": 1, "role": "the defect's own", "place_Å": "-0.91 0.53 -0.36", "from_the_nearest_atom_with_the_most_spin_Å": 3.65, "neighbours": "3 Zn at 2.04 to 2.06 Å", "spin_on_each_atom": {"HSE06": 0.0, "DD-PBE0": 0.0, "r²SCAN": 0.0, "PBEsol": 0.0, "PBEsol on the mesh": 0.0}, "isotropic_a_MHz": {"HSE06": -1.15, "DD-PBE0": -1.12, "r²SCAN": -2.2, "PBEsol": -1.24, "PBEsol on the mesh": -2.86}, "core's_part_of_a_in_HSE06_MHz": -0.53, "axial_b_MHz": {"HSE06": 2.05, "DD-PBE0": 2.03, "r²SCAN": 1.74, "PBEsol": 1.83, "PBEsol on the mesh": 1.16}, "principal_values_in_HSE06_MHz": [-3.21, -3.18, 2.96], "axis_of_b_in_HSE06": "1.00 0.03 -0.03"}, {"nucleus": "¹⁷O", "count": 1, "role": "the one with the most spin in HSE06", "place_Å": "2.74 0.53 -0.35", "neighbours": "3 Zn at 2.00 to 2.01 Å", "spin_on_each_atom": {"HSE06": 0.852, "DD-PBE0": 0.835, "r²SCAN": 0.527, "PBEsol": 0.39, "PBEsol on the mesh": 0.408}, "spin_in_its_sphere_in_HSE06": {"s": 0.013, "p": 0.678}, "isotropic_a_MHz": {"HSE06": -54.9, "DD-PBE0": -52.1, "r²SCAN": -64.6, "PBEsol": -16.3, "PBEsol on the mesh": -17.1}, "core's_part_of_a_in_HSE06_MHz": 108, "axial_b_MHz": {"HSE06": -125, "DD-PBE0": -123, "r²SCAN": -78.0, "PBEsol": -55.8, "PBEsol on the mesh": -58.1}, "principal_values_in_HSE06_MHz": [-305, 70.1, 69.9], "axis_of_b_in_HSE06": "0.80 0.49 -0.34", "quadrupole_coupling_eQVzz/h_MHz": {"HSE06": -13.1, "DD-PBE0": -12.8, "r²SCAN": -5.99, "PBEsol": -2.77, "PBEsol on the mesh": -3.06}, "η_in_HSE06": 0.01}, {"nucleus": "⁶⁷Zn", "count": 1, "place_Å": "2.51 2.35 0.42", "from_the_nearest_atom_with_the_most_spin_Å": 2.0, "neighbours": "4 O at 1.94 to 2.00 Å", "spin_on_each_atom": {"HSE06": 0.006, "DD-PBE0": 0.006, "r²SCAN": 0.011, "PBEsol": 0.013, "PBEsol on the mesh": 0.014}, "spin_in_its_sphere_in_HSE06": {"s": -0.005, "p": -0.006, "d": 0.017}, "isotropic_a_MHz": {"HSE06": -19.5, "DD-PBE0": -19.6, "r²SCAN": -19.3, "PBEsol": -13.7, "PBEsol on the mesh": -13.7}, "axial_b_MHz": {"HSE06": -1.85, "DD-PBE0": -1.93, "r²SCAN": -2.23, "PBEsol": -2.11, "PBEsol on the mesh": -2.13}, "principal_values_in_HSE06_MHz": [-23.2, -18.1, -17.2], "axis_of_b_in_HSE06": "0.51 -0.28 0.82", "quadrupole_coupling_eQVzz/h_MHz": {"HSE06": 13.3, "DD-PBE0": 13.3, "r²SCAN": 10.1, "PBEsol": 8.9, "PBEsol on the mesh": 9.02}, "η_in_HSE06": 0.34}, {"nucleus": "⁶⁷Zn", "count": 1, "place_Å": "4.21 -0.60 0.41", "from_the_nearest_atom_with_the_most_spin_Å": 2.0, "neighbours": "4 O at 1.94 to 2.00 Å", "spin_on_each_atom": {"HSE06": 0.005, "DD-PBE0": 0.005, "r²SCAN": 0.01, "PBEsol": 0.012, "PBEsol on the mesh": 0.012}, "spin_in_its_sphere_in_HSE06": {"s": -0.005, "p": -0.006, "d": 0.016}, "isotropic_a_MHz": {"HSE06": -18.1, "DD-PBE0": -18.1, "r²SCAN": -17.7, "PBEsol": -13.1, "PBEsol on the mesh": -13.1}, "axial_b_MHz": {"HSE06": -1.68, "DD-PBE0": -1.75, "r²SCAN": -1.82, "PBEsol": -1.68, "PBEsol on the mesh": -1.65}, "principal_values_in_HSE06_MHz": [-21.4, -17.1, -15.7], "axis_of_b_in_HSE06": "0.02 0.54 0.84", "quadrupole_coupling_eQVzz/h_MHz": {"HSE06": 13.9, "DD-PBE0": 13.9, "r²SCAN": 11.1, "PBEsol": 9.97, "PBEsol on the mesh": 9.94}, "η_in_HSE06": 0.47}, {"nucleus": "⁶⁷Zn", "count": 1, "place_Å": "2.50 0.38 -2.34", "from_the_nearest_atom_with_the_most_spin_Å": 2.01, "neighbours": "4 O at 1.93 to 2.01 Å", "spin_on_each_atom": {"HSE06": 0.008, "DD-PBE0": 0.009, "r²SCAN": 0.014, "PBEsol": 0.017, "PBEsol on the mesh": 0.017}, "spin_in_its_sphere_in_HSE06": {"s": -0.005, "p": -0.006, "d": 0.019}, "isotropic_a_MHz": {"HSE06": -18.1, "DD-PBE0": -18.2, "r²SCAN": -17.9, "PBEsol": -12.7, "PBEsol on the mesh": -13.0}, "axial_b_MHz": {"HSE06": 2.26, "DD-PBE0": 2.36, "r²SCAN": 2.66, "PBEsol": 2.46, "PBEsol on the mesh": 2.49}, "principal_values_in_HSE06_MHz": [-20.8, -20.0, -13.6], "axis_of_b_in_HSE06": "0.61 0.35 0.71", "quadrupole_coupling_eQVzz/h_MHz": {"HSE06": 13.4, "DD-PBE0": 13.2, "r²SCAN": 8.33, "PBEsol": 6.6, "PBEsol on the mesh": 6.87}, "η_in_HSE06": 0.1}, {"nucleus": "¹⁷O", "count": 1, "place_Å": "4.14 3.19 -0.27", "from_the_nearest_atom_with_the_most_spin_Å": 3.01, "neighbours": "4 Zn at 1.95 to 1.99 Å", "spin_on_each_atom": {"HSE06": 0.032, "DD-PBE0": 0.034, "r²SCAN": 0.041, "PBEsol": 0.04, "PBEsol on the mesh": 0.039}, "spin_in_its_sphere_in_HSE06": {"s": 0.001, "p": 0.03}, "isotropic_a_MHz": {"HSE06": -4.17, "DD-PBE0": -3.83, "r²SCAN": -4.45, "PBEsol": -1.0, "PBEsol on the mesh": -1.72}, "core's_part_of_a_in_HSE06_MHz": 5.0, "axial_b_MHz": {"HSE06": -5.98, "DD-PBE0": -6.26, "r²SCAN": -7.41, "PBEsol": -6.77, "PBEsol on the mesh": -6.46}, "principal_values_in_HSE06_MHz": [-16.1, 1.84, 1.79], "axis_of_b_in_HSE06": "0.61 0.79 -0.06", "quadrupole_coupling_eQVzz/h_MHz": {"HSE06": -0.65, "DD-PBE0": -0.67, "r²SCAN": -0.65, "PBEsol": -0.55, "PBEsol on the mesh": -0.55}, "η_in_HSE06": 0.4}, {"nucleus": "¹⁷O", "count": 1, "place_Å": "5.75 0.40 -0.27", "from_the_nearest_atom_with_the_most_spin_Å": 3.02, "neighbours": "4 Zn at 1.96 to 1.99 Å", "spin_on_each_atom": {"HSE06": 0.029, "DD-PBE0": 0.03, "r²SCAN": 0.036, "PBEsol": 0.035, "PBEsol on the mesh": 0.036}, "spin_in_its_sphere_in_HSE06": {"s": 0.001, "p": 0.027}, "isotropic_a_MHz": {"HSE06": -3.53, "DD-PBE0": -3.29, "r²SCAN": -3.58, "PBEsol": -0.52, "PBEsol on the mesh": -1.41}, "core's_part_of_a_in_HSE06_MHz": 4.49, "axial_b_MHz": {"HSE06": -5.43, "DD-PBE0": -5.68, "r²SCAN": -6.59, "PBEsol": -6.04, "PBEsol on the mesh": -5.86}, "principal_values_in_HSE06_MHz": [-14.4, 1.93, 1.85], "axis_of_b_in_HSE06": "0.98 0.16 -0.07", "quadrupole_coupling_eQVzz/h_MHz": {"HSE06": -0.51, "DD-PBE0": -0.54, "r²SCAN": -0.62, "PBEsol": -0.61, "PBEsol on the mesh": -0.54}, "η_in_HSE06": 0.36}, {"nucleus": "¹⁷O", "count": 1, "place_Å": "0.92 -2.50 -0.32", "from_the_nearest_atom_with_the_most_spin_Å": 3.53, "neighbours": "3 Zn at 1.89 Å", "spin_on_each_atom": {"HSE06": 0.018, "DD-PBE0": 0.021, "r²SCAN": 0.073, "PBEsol": 0.076, "PBEsol on the mesh": 0.092}, "spin_in_its_sphere_in_HSE06": {"s": 0.001, "p": 0.016}, "isotropic_a_MHz": {"HSE06": -3.13, "DD-PBE0": -3.26, "r²SCAN": -10.2, "PBEsol": -4.71, "PBEsol on the mesh": -5.56}, "core's_part_of_a_in_HSE06_MHz": 2.66, "axial_b_MHz": {"HSE06": -3.21, "DD-PBE0": -3.69, "r²SCAN": -11.6, "PBEsol": -11.5, "PBEsol on the mesh": -13.3}, "principal_values_in_HSE06_MHz": [-9.55, 0.09, 0.07], "axis_of_b_in_HSE06": "0.30 0.95 0.11", "quadrupole_coupling_eQVzz/h_MHz": {"HSE06": 3.53, "DD-PBE0": 3.49, "r²SCAN": 2.66, "PBEsol": 2.75, "PBEsol on the mesh": 2.44}, "η_in_HSE06": 0.03}], "agreement_between_methods": {"about": "Each is against HSE06. The overlap is 1 − Σ|s − s′|/Σ(|s| + |s′|) over all atoms, and is 1 where their spins are the same. The counts and the mean are over the shells above that have a principal value of 5 MHz or more in HSE06, and the mean is of the changes' sizes, in the principal value whose axis lies nearest to that of HSE06's largest. DD-PBE0 has nearly HSE06's share of exact exchange in this host, so their agreement is little test.", "DD-PBE0": {"overlap_of_the_atoms'_spins": 0.98, "shells_with_the_same_sign_of_a": "7 of 7", "same_strongest_shell": true, "mean_change_in_the_largest_principal_value_percent": 3}, "r²SCAN": {"overlap_of_the_atoms'_spins": 0.68, "shells_with_the_same_sign_of_a": "7 of 7", "same_strongest_shell": true, "mean_change_in_the_largest_principal_value_percent": 46}, "PBEsol": {"overlap_of_the_atoms'_spins": 0.54, "shells_with_the_same_sign_of_a": "7 of 7", "same_strongest_shell": true, "mean_change_in_the_largest_principal_value_percent": 50}}, "host_crystal": {"space_group": "P6_3mc", "primitive_cell_Å": ["3.2354 0.0000 0.0000", "-1.6177 2.8020 0.0000", "0.0000 0.0000 5.2115"], "supercell_matrix": [[2, 4, -1], [1, -3, -1], [-4, -3, -1]], "nearest_image_Å": 12.4}, "run_times": ["a rough start in PBEsol or PBEsol+U, an HSE06 relaxation, and the couplings in HSE06 and then in the three other methods, and in PBEsol on a mesh, in VASP (139 atoms): 5,502 s on 32 vCPUs (AMD EPYC)."]}